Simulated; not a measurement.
{"formula": "MgAu5Ge", "space_group": "P4/mmm", "property": "relaxed structure and formation energy", "method": {"name": "r²SCAN", "program": "dft", "known_error": "On alloys and other crystals with few anions or none in our tests, it missed measured formation enthalpies by 0.05 eV per atom and volumes by 1.5% on average. Its competing phases and elements may have used any of our builds. Put on one zero, their energies agreed within 0.13 meV per atom in nine of ten, but about one magnetic run in fifty ended in another state."}, "notes": ["A learned potential took the relaxation's first steps, and DFT finished it. No distortion of lower symmetry was looked for, except any that an order of spins or orbitals brings, so the crystal may be unstable against one.", "The values with spin–orbit coupling rest on a further run, with no atom moved. All the others leave it out.", "The hull is built from a list of measured and predicted phases of these elements, in the same method. Most of those were relaxed by a learned potential and then loosely by DFT, which in a few left the potential's cell as it was.", "In our tests the cohesive energies of 22 transition metals missed by 0.4 eV per atom on average, and a compound carries its elements' errors in proportion.", "The states at the Fermi level are averaged over about 0.1 eV.", "A label such as Au1 counts that element's sites, in the structure's order.", "The formation energy is relative to hcp Mg, fcc Au and diamond Ge.", "Our list of phases has no other structure of this formula, so none was compared."], "structure": {"cell": {"a": 4.216, "c": 7.163}, "sites": [["Mg", "1a", 0, 0, 0], ["Au", "1c", 0.5, 0.5, 0], ["Au", "4i", 0, 0.5, 0.2753], ["Ge", "1d", 0.5, 0.5, 0.5]], "relaxed_in": "r²SCAN", "before_relaxation": {"source": "a calculated one, made by putting other elements into a structure from the Materials Project or the Crystallography Open Database and relaxing it with the learned potential PET-OMat", "space_group": "P4/mmm", "cell": {"a": 4.205, "c": 7.468}, "sites": [["Mg", "1a", 0, 0, 0], ["Au", "1c", 0.5, 0.5, 0], ["Au", "4i", 0, 0.5, 0.2704], ["Ge", "1d", 0.5, 0.5, 0.5]]}}, "values": {"formation_energy_eV_per_atom": -0.177, "energy_above_hull_meV_per_atom": 62, "cohesive_energy_eV_per_atom": 3.42, "band_gap_eV": 0.0, "states_at_fermi_level_per_eV_per_atom": 0.33, "unenhanced_sommerfeld_coefficient_mJ_per_K2_per_mol_of_atoms": 0.79, "density_g_per_cm3": 14.11, "volume_Å3_per_atom": 18.19, "magnetic_order": "none", "formation_energy_with_spin_orbit_eV_per_atom": -0.182, "band_gap_with_spin_orbit_eV": 0.0, "states_at_fermi_level_with_spin_orbit_per_eV_per_atom": 0.34, "dimensions_of_bonding": 3, "is_polar": false, "nearest_neighbours_Å": {"Au–Ge": 2.65, "Au–Au": 2.89, "Mg–Au": 2.89}, "neighbours": {"Mg": "12 Au (8 at 2.89 and 4 at 2.98 Å) [cuboctahedron]", "Au1": "8 Au at 2.89 Å and 4 Mg at 2.98 Å [cuboctahedron]", "Au2": "2 Ge at 2.65 Å, 2 Mg at 2.89 Å and 7 Au (2 at 2.89, 4 at 2.98 and 1 at 3.22 Å)", "Ge": "8 Au at 2.65 Å [cube]"}, "lowest_mixture_of_other_formulas": [{"formula": "Mg2Au9", "space_group": "C2/m", "share_of_atoms": 0.714, "formation_energy_eV_per_atom": -0.304, "structure_is_by_analogy": true}, {"formula": "MgAu10", "space_group": "C2/m", "share_of_atoms": 0.143, "formation_energy_eV_per_atom": -0.155, "structure_is_by_analogy": true}, {"formula": "Ge", "share_of_atoms": 0.143}], "energy_above_that_mixture_meV_per_atom": 62}, "notes_on_the_results": {"notes": ["No lower state came from starting with parallel spins."]}, "run_times": {"relaxation_and_ground_state": ["The learned potential PET-MAD, first guess at the structure, which DFT may not use (7 atoms): 11 s on 4 vCPUs (Intel Xeon).", "r²SCAN single point, 5 runs (7 atoms): from 7 s (294 k-points, light settings) to 14 s (720 k-points) on 4 vCPUs (AMD EPYC), summing to 53 s.", "r²SCAN relaxation (7 atoms, 294 k-points, 5 steps): 14 s on 4 vCPUs (AMD EPYC).", "r²SCAN relaxation (7 atoms, 720 k-points, 6 steps): 14 s on 16 vCPUs (Intel Xeon).", "r²SCAN single point with band energies (7 atoms, 384 k-points, bands at 160 k-points): 17 s on 4 vCPUs (AMD EPYC).", "r²SCAN single point with density of states (7 atoms, 144 k-points, 1,152-point k-mesh for the density of states): 14 s on 4 vCPUs (AMD EPYC).", "r²SCAN+SOC single point with density of states (7 atoms, 144 k-points, 1,152-point k-mesh for the density of states): 17 s on 16 vCPUs (AMD EPYC).", "Together these used 16 vCPU-minutes."]}}